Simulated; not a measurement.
{"formula": "Mg2PH", "space_group": "R-3m", "property": "orbital make-up of the electronic states", "method": {"name": "r²SCAN, with Löwdin's projections of the states", "program": "our DFT code", "known_error": "In our tests on 61 crystals, our DFT code and VASP agreed within 0.05 eV on a centre and 1 point on a share nine times in ten, but another choice of orbitals often changes a share by 10 to 60% of itself, and typically moves a centre by 0.1 eV, or by 0.3 for an early metal's d and 0.7 for a metal's p."}, "notes": ["Our DFT code projects the states on free atoms' orbitals, made orthogonal by Löwdin's method, and our own script averages over energy, so counts and shares are approximate.", "A shell's centre is the mean energy of the middle 80% of its filled states, over all its element's atoms, and its marks are the means around their 10% and 90% points. Its count includes its share of the bonds, so a formally empty shell has one too.", "Energies are from the valence-band top, and states are counted down to −12 eV, or −17 for P 3p. A shell may have gaps between its marks, so its centre is a mean and needn't be a level. Weight in a distant band can pull a mark far out, and the centre too.", "The shares of the highest filled and the lowest empty state are means over any states that are degenerate with them. Those within 0.3 eV can differ, since a flatter band nearby can outweigh that state.", "The remaining notes are on the crystal's structure and ground state.", "The gap in r²SCAN is typically 20 to 30% too narrow, by our tests."], "caution": "Some of these results are doubtful; see the notes after them.", "structure": {"cell": {"a": 4.006, "c": 17.608}, "sites": [["Mg", "6c", 0, 0, 0.3979], ["P", "3a", 0, 0, 0], ["H", "3b", 0, 0, 0.5]], "relaxed_in": "r²SCAN", "starting_structure": "a calculated one from the Alexandria database"}, "values": {"filled_shells": {"P 3p": {"electrons_per_atom": 5.1, "centre_eV": -1.66, "lower_mark_eV": -3.7, "upper_mark_eV": -0.6}, "H 1s": {"electrons_per_atom": 1.7, "centre_eV": -3.26, "lower_mark_eV": -4.2, "upper_mark_eV": -1.3}}, "shares_within_0.3_eV_of_the_valence_band_top_percent": {"P 3p": 96, "the rest": 3}, "shares_within_0.3_eV_of_the_conduction_band_bottom_percent": {"P 3p": 1, "the rest": 99}, "shares_of_the_highest_filled_state_percent": {"P 3p": 98, "the rest": 2}, "shares_of_the_lowest_empty_state_percent": {"the rest": 100}}, "ground_state": {"method": "r²SCAN", "program": "our DFT code", "energy_above_hull_meV_per_atom": 66, "magnetic_order": "none"}, "notes_on_the_results": {"notes": ["The rest of the states lies in shells that aren't named, such as most elements' outer s, or in no orbital, as between the atoms. At the conduction-band bottom it is so large that the named shells are a poor description. Most metals' empty p shells aren't projected on, so their neighbours' counts and shares take in part of that weight."]}, "run_times": {"this_property": ["Our DFT code, r²SCAN single point with density of states (4 atoms, 8×8×8 k-mesh, 16×16×16 k-mesh for the density of states): 18 s on 4 vCPUs (Intel Xeon)."]}}